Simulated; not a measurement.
{"formula": "Na3IrO4", "space_group": "Cmmm", "property": "effective masses", "method": {"name": "r²SCAN without spin–orbit coupling or phonons, as the bare bands' conductivity masses, averaged over each edge's carriers at 300 K", "program": "The DFT code and BoltzTraP2 26.3.1"}, "notes": ["A carrier's mass is the harmonic mean over directions.", "The distance to the next band is the least at one k-point, among the states within 0.1 eV of the edge.", "Spin–orbit coupling on its heavy atoms can change the masses markedly.", "The moments are held in their order, which a real crystal may have lost at 300 K. Another order, even of nearly the same energy, can halve or double a heavy mass.", "Values are capped at 50 mₑ. A heavier mass is only rough, and the interpolation's noise can make it far too light.", "The remaining notes are on the crystal's structure and ground state.", "The magnetic orders were compared without spin–orbit coupling, which is strong on Ir, and can change which is lowest.", "r²SCAN can choose the wrong magnetic order, or give one to a crystal that really has none."], "caution": "Some of these results are doubtful; see the notes after them.", "values": {"electron_mass_mₑ": 14, "electron_masses_by_direction_mₑ": {"along c": 5.9, "along a": 31, "along b": "over 50"}, "electron_density_of_states_mass_mₑ": 11, "effective_density_of_conduction_states_at_300_K_per_cm3": 8.8e+20, "distance_to_the_next_conduction_band_of_its_spin_eV": 0.01, "hole_mass_mₑ": 2.9, "hole_masses_by_direction_mₑ": {"along b": 2.3, "along c": 2.9, "along a": 3.9}, "hole_density_of_states_mass_mₑ": 2.5, "effective_density_of_valence_states_at_300_K_per_cm3": 1e+20, "distance_to_the_next_valence_band_of_its_spin_eV": 0.1}, "structure": {"cell": {"a": 6.399, "b": 9.073, "c": 3.183}, "sites": [["Na", "2a", 0, 0, 0], ["Na", "4f", 0.25, 0.25, 0.5], ["Ir", "2b", 0.5, 0, 0], ["O", "4h", 0.2958, 0, 0.5], ["O", "4i", 0, 0.2903, 0]], "relaxed_in": "r²SCAN", "starting_structure": "a calculated one, made by putting other elements into a structure from the Materials Project or the Crystallography Open Database and relaxing it with the learned potential PET-OMat"}, "ground_state": {"method": "r²SCAN", "program": "dft", "energy_above_hull_meV_per_atom": 18, "magnetic_order": "antiferromagnetic"}, "notes_on_the_results": {"notes": ["Electrons: 5.88 mₑ along c, 30.7 along a and 190 along b, with a harmonic mean of 14.4. Their density-of-states mass, with all bands and valleys, is 10.7 mₑ. At the edge's own wavevector, the next band of its spin lies 0.22 eV higher. Among the states within 0.1 eV of the edge, that vertical distance falls to about 0.01 eV.", "The gap of these bands, 1.00 eV, is well under HSE06's, 2.26, so their edges may be other states than the real ones, or have other shapes.", "The magnetic cell is twice as large as the crystal's primitive cell. That folds the bands, so the next band can be the same one, brought from another wavevector.", "The remaining notes are on the crystal's structure and ground state.", "The crystal lies 18 meV per atom above another structure of this formula, one from our own calculations in space group C2/m.", "Without a U, the gap in r²SCAN of a compound with moments on an open d shell can be several times too narrow.", "By the formula's charges, its Ir has four 5d electrons, and in an octahedron spin–orbit coupling usually leaves such an ion with no moment (J = 0). So the real crystal may well have no moments on Ir, and no order of them. In our tests K₂OsBr₆ and Ba₂YIrO₆ kept their moments even with the coupling, though both are really non-magnetic (Warzanowski et al., doi:10.1103/PhysRevB.108.125120, 2023; and Hammerath et al., arXiv:1707.06027, 2017)."], "on_the_method": {"known_error": "We have no test on magnets or on bands as narrow as its electrons', whose masses depend strongly on the functional, and whose real carriers often hop as small polarons."}}, "run_times": {"this_property": ["r²SCAN single point with band energies, 5 runs (16 atoms, 192 k-points, spin-polarised): from 13 s (bands at 90 k-points) to 21 s (bands at 320 k-points) on 16 vCPUs, summing to 86 s.", "BoltzTraP2, band interpolation and Boltzmann transport (16 atoms, 10 bands, 408 irreducible k-points): 8 s on 4 vCPUs (AMD EPYC).", "Together these used 23 vCPU-minutes."]}}